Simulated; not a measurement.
{"title": "HBr breaking its H–Br bond, on bare TiN(111), ending in Ti", "sort": "an etchant's dissociation", "process": "chemical etching, by neutral molecules or atoms in a vacuum, with no ions, light or solvent", "equation": "the surface + HBr(g) → Br (on 3 Ti) + H (on 3 Ti)", "notation": "A star marks an atom that is bound to the rest of the solid, a dot a dangling bond, and (g) one molecule or atom in the gas.", "surface": "bare TiN(111), ending in Ti.", "molecules": ["HBr, hydrogen bromide"], "series": [{"series": "A molecule breaks one of its bonds on a bare surface (the surface: bare TiN(111), ending in Ti)", "what_changes": "the etchant", "here": "HBr"}, {"series": "A molecule breaks one of its bonds on a bare surface (the etchant: HBr)", "what_changes": "the surface and its site", "here": "bare TiN(111), ending in Ti"}], "method": {"slab": "The slab was cut from the bulk crystal, with 7 atomic layers, of which 4 are Ti. The lowest 3 are held at the bulk's places. A held layer of O covers its back. For this record DFT relaxed all but the 48 held atoms of the slab's 96 (Ti₄₈N₃₆O₁₂), in a periodic cell of 10.35 by 10.35 Å at 120° (0.93 nm²) that is 25 Å high.", "dft": "Plane-wave PAW DFT, with a cutoff of 540 eV (around which the plane waves fade out), a 3×3 mesh of k-points shifted from Γ by 0.5 and 0.5 of a step, Gaussian smearing of 0.2 eV and a dipole correction. Each gas is one molecule in a box, at the same cutoff. Structures were converged on r²SCAN+rVV10's own forces, to 0.03 eV/Å unless a doubt says otherwise, by our optimiser, in which a learned potential only chooses the next point. Each energy is then a single point with a search for lower electronic states, magnetic ones included. The values in rev-vdW-DF2 and RPBE are such single points on r²SCAN+rVV10's structures, and not those methods' own minima or saddles. RPBE has no dispersion term, so can put a state that dispersion binds, as it does a large adsorbed molecule, far too high.", "search": "Paths were searched with the potential PET-MAD (PET-MAD-S 1.6, learned from r²SCAN without spin), with D3(BJ) added. From 1 choice of reacting atoms it relaxed 80 poses with the bonds half made, tried to climb from 7 of them to saddles, and drove the bonds from 10 other starts, and found 10 paths, repeats included. One of the lowest paths was then tried in DFT. A lower path, or another reaction altogether, may exist. Any barrier between the gas and the path's start wasn't searched for in DFT. Beside those counts, a second search from 29 new starts, with another learned potential, offered DFT no further path. The lowest product was sought from poses of the whole gas, and then by 365 relaxations in another learned potential, with the fragments set down at random sites or as in like cases' products. DFT relaxed 3 of the forms that those searches gave. The times that are listed leave out those searches' runs on the potentials.", "zero_point_terms": "They are harmonic, from the vibrations of 9 atoms at and around the reacting bonds, with all the others held."}, "known_errors": ["This sort of step hasn't been checked against measurements. Where 17 saddles from the same search were set against experiments, mostly for small molecules on silicon and metals, r²SCAN+rVV10's energy from the gas was off by 0.38 eV on average (70% of their mean size), and too low in 16. In a related check of 14 measured bonds of H, O, Cl and I atoms to metals, r²SCAN+rVV10 overbound by a mean 12% (28% in the four with a halogen), where RPBE erred by 5%.", "In a random 44 steps with a whole barrier, a harder search from another seed moved that by a mean 0.04 eV (3%), and lowered no highest saddle by over 0.05 eV, but in two it found only a barrier 0.3 or 0.5 eV (5 or 48%) higher. Of eight with a partial or stray path, it lowered one by 1.05 eV (75% of those barriers' mean). Of 11 with no barrier, it gave a saddle in one. ", "Energies are electronic ones, extrapolated to no smearing, with no zero-point, thermal or entropy terms and no spin–orbit coupling. They hold for this slab and coverage, and the slab's size wasn't varied for this case."], "doubts": ["Some of these results are doubtful; see the notes after them."], "reacting_bonds": {"mechanism_searched": "One H–Br bond parts. The halves were drawn towards open atoms of the surface, but are free to end anywhere, or to part further.", "site_and_mechanism": "with Br drawn to Ti and H to Ti", "bonds_to_break": ["Br97–H98"], "pairs_that_the_search_drew_together": ["Ti73–Br97", "Ti74–H98"]}, "outcome": "No barrier was found along this path. DFT followed it downhill to the reacted state. It starts 0.22 eV below the reactants apart, with the gas's nearest atom 3.3 Å from one of the surface's. The lowest product found is another form of Br (on 3 Ti) + H (on 3 Ti).", "values": [{"quantity": "barrier from the path's start to its end", "definition": "No saddle was found, in r²SCAN+rVV10. The other methods didn't test that.", "eV": {"r²SCAN+rVV10": 0.0}}, {"quantity": "reaction energy", "definition": "The energy of the path's end less that of the reactants apart. It's negative where the step releases energy. The product is the minimum in which this path ends, and may not be the lowest.", "eV": {"r²SCAN+rVV10": -4.05, "rev-vdW-DF2": -3.93, "RPBE": -3.2}, "agreement": "The slab's 2 methods with dispersion agree on the sign, and span 0.12 eV, or 3% of r²SCAN+rVV10's value. RPBE, without dispersion, has the same sign as r²SCAN+rVV10.", "zero_point_term_to_add_eV": {"r²SCAN+rVV10": 0.07}}, {"quantity": "reaction energy to the lowest product found", "definition": "The energy of the same bond's splitting, to the lowest product of a separate search over sites and conformers, which a learned potential proposed and DFT relaxed. No path to that product was calculated. This case's series take this value. In it Br97 is bonded to Ti83, Ti73 and Ti74; H98 is bonded to Ti81, Ti74 and Ti77.", "eV": {"r²SCAN+rVV10": -4.61, "rev-vdW-DF2": -4.52, "RPBE": -3.73}, "agreement": "The slab's 2 methods with dispersion agree on the sign, and span 0.09 eV, or 2% of r²SCAN+rVV10's value. RPBE, without dispersion, has the same sign as r²SCAN+rVV10."}], "notes": ["rev-vdW-DF2's values are less sure, since the program warned of the path's end (unconfirmed state).", "In rev-vdW-DF2 the atoms' moments differ much from r²SCAN+rVV10's in the path's end.", "RPBE's values are less sure, since the program warned of the path's end (unconfirmed state)."], "states": {"about": "All of these are r²SCAN+rVV10's, unless a key names another method. An atom's number is its place in the cell, and a bonded neighbour is any atom within about 1.3 times the sum of the covalent radii, which at a saddle can be a mere contact. Energies count from the surface before the step, with any arriving gas far away. Stiff vibrations are the harmonic ones above 1300 cm⁻¹, of the atoms around the reacting bonds alone. Atoms' moments are Hirshfeld's. Where a molecule has no bound empty level, its LUMO is a state of its box. A d band's centre is taken from 10 eV below the Fermi level to 5 eV above. The dipole is the whole cell's, and is positive where its positive end is on top.", "in_order": [{"state": "the surface before the step", "is": "a minimum", "bonded_neighbours_Å": {"Ti73": "N70 2.06, N72 2.06, N61 2.06", "Ti74": "N71 2.06, N62 2.06, N61 2.06"}, "bader_charges_e": {"Ti73": 1.04, "Ti74": 1.04}, "moments_muB": {"cell": 9.29, "Ti73": 0.79, "Ti74": 0.79}, "work_function_eV": 4.57, "d_band_centres_from_the_fermi_level_eV": {"Ti73": 0.89, "Ti74": 0.89}, "cell's_moment_by_method_muB": {"r²SCAN+rVV10": 9.3, "rev-vdW-DF2": 7.4, "RPBE": 8.1}, "dipole_e_Å": 0.73}, {"state": "the arriving gas", "is": "a molecule of HBr", "lengths_Å": {"Br97–H98": 1.42}, "stiff_vibrations_per_cm": [2637], "bonded_neighbours_Å": {"Br97": "H98 1.42", "H98": "Br97 1.42"}, "bader_charges_e": {"Br97": -0.13, "H98": 0.13}, "homo_lumo_gap_eV": {"r²SCAN+rVV10": 6.8}}, {"state": "the path's start", "is": "no minimum, but the point from which DFT's free relaxation began, as the potential's search placed it", "energy_eV": -0.22, "lengths_Å": {"Br97–H98": 1.44, "Ti73–Br97": 4.57, "Ti74–H98": 3.33}}, {"state": "the path's end", "is": "a minimum", "energy_eV": -4.05, "lengths_Å": {"Br97–H98": 2.54, "Ti73–Br97": 2.8, "Ti74–H98": 1.99}, "stiff_vibrations_per_cm": [1572], "bonded_neighbours_Å": {"Ti73": "H98 1.99, N61 2.07, N70 2.08, N72 2.10, Br97 2.80", "Ti74": "H98 1.99, N61 2.07, N71 2.08, N62 2.10, Br97 2.80", "Br97": "Ti77 2.53, Ti73 2.80, Ti74 2.80", "H98": "Ti83 1.83, Ti73 1.99, Ti74 1.99"}, "bader_charges_e": {"Ti73": 1.33, "Ti74": 1.32, "Br97": -0.68, "H98": -0.68, "sum over the atoms from the gas": -1.37}, "moments_muB": {"cell": 7.36, "Ti73": 0.27, "Ti74": 0.26, "Br97": 0.08, "H98": 0.02}, "work_function_eV": 4.45, "dipole_e_Å": 0.78, "other_bonds_since_the_reactants": "Ti73–H98, Ti74–Br97, Ti77–Br97 and Ti83–H98 formed"}]}, "structures": {"about": "Positions in Å of the reacting groups and the atoms that hold them, with the vacuum along +z. The minima and saddles are r²SCAN+rVV10's. The slab is periodic in its plane, so two bonded atoms may be printed a cell apart.", "the path's start": "N61 -3.45 8.96 13.08; N62 -3.45 11.95 13.09; N70 -6.04 7.46 13.08; N71 -6.04 10.46 13.09; N72 -3.45 5.97 13.09; Ti73 -4.31 7.48 14.21; Ti74 -4.31 10.45 14.21; Ti77 -1.72 8.96 14.21; Ti83 -6.89 8.96 14.21; Br97 -3.95 9.02 18.50; H98 -4.47 8.91 17.16", "the path's end": "N61 -3.44 8.96 13.10; N62 -3.45 11.95 13.09; N70 -6.03 7.47 13.08; N71 -6.03 10.45 13.08; N72 -3.45 5.98 13.09; Ti73 -4.32 7.49 14.26; Ti74 -4.32 10.43 14.26; Ti77 -1.68 8.96 14.20; Ti83 -6.91 8.96 14.17; Br97 -3.09 8.96 16.30; H98 -5.34 8.96 15.11"}, "notes_on_the_results": {"doubts": ["This slab's lowest state is magnetic in r²SCAN+rVV10, and more weakly so in RPBE, which wasn't checked against a measurement.", "The program warned of the electronic state or energy of the lowest product (unconfirmed state).", "The program warned of the lowest product in rev-vdW-DF2 (unconfirmed state).", "The program warned of the lowest product in RPBE (unconfirmed state).", "The program warned of the electronic state or energy of the path's end (unconfirmed state)."]}, "run_times": ["search for the step's paths with the learned potential PET-MAD and D3(BJ) (98 atoms): 283 s on 16 vCPUs (Intel Xeon).", "starts for a second search with the learned potential PET-MAD and D3(BJ) (98 atoms): 318 s on 8 vCPUs (AMD EPYC).", "searches for saddles and their ends with a learned potential, and not DFT (98 atoms): 10 s on one shared H100.", "r²SCAN+rVV10 relaxation, with the learned potential PET-MAD choosing the steps, 4 runs (96 to 98 atoms): 1,140 to 2,588 s each on 16 vCPUs (AMD EPYC, AMD EPYC 9755, Intel Xeon 6975P-C).", "r²SCAN+rVV10 single point, with a search for lower electronic states, 6 runs (96 to 98 atoms): 2,495 to 4,017 s each on 16 vCPUs (AMD EPYC, AMD EPYC 9755, Intel Xeon).", "r²SCAN+rVV10 relaxation of a molecule in the DFT code, with the learned potential PET-MAD choosing the steps (2 atoms): 13 s on 8 vCPUs (AMD EPYC).", "r²SCAN+rVV10 single point of a molecule in the DFT code, with a search for lower electronic states (2 atoms): 16 s on 8 vCPUs (AMD EPYC).", "r²SCAN+rVV10 search for saddles and their ends in the DFT code, with the learned potential PET-MAD choosing the steps (98 atoms): 5,762 s on 16 vCPUs (AMD EPYC).", "rev-vdW-DF2 single point, with a search for lower electronic states, 3 runs (96 to 98 atoms): 1,245 to 1,994 s each on 16 vCPUs (AMD EPYC, AMD EPYC 9755, Intel Xeon).", "RPBE single point, with a search for lower electronic states, 3 runs (96 to 98 atoms): 1,273 to 2,174 s each on 16 vCPUs (AMD EPYC 9755, Intel Xeon).", "rev-vdW-DF2 single point of a molecule in the DFT code, with a search for lower electronic states (2 atoms): 11 s on 8 vCPUs (AMD EPYC).", "RPBE single point of a molecule in the DFT code, with a search for lower electronic states (2 atoms): 6 s on 8 vCPUs (AMD EPYC).", "r²SCAN+rVV10 force constants by finite differences in the DFT code, 2 runs (96 to 98 atoms): 3,490 to 4,493 s each on 16 vCPUs (AMD EPYC, AMD EPYC 9755).", "r²SCAN+rVV10 force constants by finite differences in the DFT code (2 atoms): 20 s on 8 vCPUs (AMD EPYC)."]}